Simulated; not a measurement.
{"formula": "MnPt3Se8", "space_group": "R-3m", "property": "magnetocrystalline anisotropy and orbital moments", "method": {"name": "r²SCAN with spin–orbit coupling, in the projected form, by second variation", "program": "dft", "known_error": "On insulators with first-row d³ or high-spin d⁵ ions in our tests, it missed the measured anisotropy by up to 0.35 meV per magnetic atom. On eight of those in the DFT code, second variation missed by up to 0.13 meV, which was half of that crystal's measured value, and gave the wrong sign for one with a tiny anisotropy. r²SCAN has no unique form for spins that can tilt. On 60 random magnets with small cells, in the DFT code but with older PAW data and coarser k-meshes, the spin–orbit part in its multicollinear form, which we trust less, differed from the projected form's by a median of 21%, and had the other sign for 6. In the projected form, second variation came within 10% of self-consistent runs for 56 of the 58 of those that had both."}, "notes": ["These values belong to the calculated collinear order, which may well not be the real one, and another order would have others.", "The anisotropy is for 0 K, and includes the dipolar energy. We haven't tested the orbital moments against measurements.", "An element's sites are numbered as they come in the structure.", "The remaining notes are on the crystal's structure and ground state.", "r²SCAN+rVV10 can choose the wrong magnetic order, or give one to a crystal that really has none."], "caution": "Some of these results are doubtful; see the notes after them.", "structure": {"cell": {"a": 7.307, "c": 17.502}, "sites": [["Mn", "3a", 0, 0, 0], ["Pt", "9e", 0.5, 0, 0], ["Se", "6c", 0, 0, 0.2569], ["Se", "18h", 0.1659, 0.8341, 0.0774]], "relaxed_in": "r²SCAN+rVV10", "starting_structure": "a calculated one from the Alexandria database"}, "values": {"anisotropy_constant_MJ_per_m3": 0.0099, "anisotropy_energy_meV_per_magnetic_atom": 0.017, "easy_axis": "[0.50 1 0.16]", "hard_axis": "[0.50 1 −0.84]", "direction_is_clear_of_the_known_error": false, "orbital_moments_μB": {"spins along [0.50 1 0.16]": {"Mn": 0.025, "Se2": 0.005}, "spins along a": {"Mn": 0.027, "Se2": 0.006}}}, "ground_state": {"method": "r²SCAN+rVV10", "program": "dft", "energy_above_hull_meV_per_atom": 28, "magnetic_order": "antiferromagnetic"}, "notes_on_the_results": {"notes": ["In the calculated order, spins are opposed in 2/3 of the Mn–Mn pairs at 7.20 Å and in 2/3 at 7.31 Å. The real crystal's pattern can be another.", "Spin–orbit coupling is added to the collinear state by second variation. In r²SCAN the spin moments within atomic spheres are Mn ±3.27, Se2 ±0.07 μB. Without spin–orbit coupling, and on a rough k-mesh, the gap is about 0.3 eV.", "The easiest direction comes out as [0.50 1 0.16]. Spins along a cost 0.0167 meV per magnetic atom more, and along [0.50 1 −0.84], the hardest, 0.1404. The barrier between the first two is K = 0.0099 MJ/m³, to within about 0.0038 from the k-points and their smearing. K is less than semilocal functionals usually miss by in an insulator, so which direction is easier isn't settled. The order has less symmetry than the crystal, and this is for the domain whose spins are reversed by the shortest step along [211] and kept by that along [1 2 −1].", "In meV per magnetic atom, the energy along a less that along [0.50 1 0.16] is made of +0.0221 from spin–orbit coupling in second variation and −0.0054 from the dipolar fields between the atoms (without a sample's shape). Half the change in each element's spin–orbit energy is Mn +0.0084, Pt −0.0405, Se +0.0628. That splits what two elements cause together equally between them, and would add up to the first part if second order were exact.", "Orbital moments are means over a site's atoms, projected on orthogonalised (Löwdin) atomic orbitals, in second variation, and positive where parallel to the atom's spin.", "The elements' parts nearly cancel, so second variation may be far off a self-consistent result.", "The dipolar part is summed over the spin density of the run without spin–orbit coupling. It leaves out each atom's field on itself, taking an atom to be all the points that lie nearest to it. With touching spheres as the atoms, it would be −0.0052 meV per magnetic atom, in place of −0.0054.", "In its projected form, r²SCAN sees the spin density only along the direction that is being tested, so a tilt of the spins away from that direction has no exchange field.", "The finest k-mesh has 288 points, with a smearing of 0.05 eV. The directions are compared by their free energies at that smearing. The PAW data and the cutoff, of 627 eV, are the defaults of the DFT code.", "The remaining notes are on the crystal's structure and ground state.", "Calculated moments can open a gap as narrow as this crystal's in one that is really a metal, as r²SCAN's do in TaSe₂, though a real gap may also be wider."]}, "run_times": {"this_property": ["r²SCAN single point (24 atoms, 36 k-points, spin-polarised): 47 s on 8 vCPUs (Intel Xeon).", "NumPy and SciPy, dipolar sum over the spin density: 23 s on 8 vCPUs (Intel Xeon).", "r²SCAN single point with force-theorem magnetic anisotropy, continued from the converged state (24 atoms, 36 k-points, 288-point k-mesh for the non-self-consistent bands, spin-polarised): 6.8 min on 8 vCPUs (Intel Xeon).", "Together these used 64 vCPU-minutes."]}}